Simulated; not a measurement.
{"material": "amorphous Ge₂₅Sb₉Te₄₀Se₂₆", "family": "selector and phase-change alloys", "design": {"base": "Te", "second": "Se", "second_percent": 26, "third": "Ge", "third_percent": 25, "fourth": "Sb", "fourth_percent": 9}, "nominal_atomic_percent": {"Ge": 25.0, "Sb": 9.0, "Se": 26.0, "Te": 40.0}, "method": "One cell of this glass, which learned potentials quenched from the melt and DFT then relaxed. One cell's values scatter about the glass's. The melts were cooled under a load, which was chosen to bring six trial glasses near their measured densities. So fast a quench leaves more disorder than a real glass has, and the composition may really crystallise or unmix. VASP then calculated the cells in r²SCAN+rVV10 at one k-point, without spin. A cell counts as relaxed if no force is over 0.15 eV/Å. A learned potential proposes how the ions follow a strain or a field, and directions in which it slides are pinned. That can leave one cell's modulus a fifth too high. The moduli are Voigt's averages, an upper bound. Neighbours are counted within 0.4 Å of the sum of their covalent radii but not across four-membered rings, and their means are over the atoms. The mean bond length averages each kind of bond's median. The formation energy is from the elements' crystals and molecules, whose runs had their own cutoff and k-meshes, with no correction. The electrons' responses are plain r²SCAN's. The spectrum is of independent electrons on a finer mesh, with the empty bands raised by HSE06's shift. Tauc's line is fitted where α is 100,000 to 400,000 per cm. The index is at 1550 nm, from that spectrum alone. The index leaves out the defects' absorption, below the Tauc gap or under 0.25 eV in r²SCAN. A nearly gapless cell's index can be a fifth from the others'.", "check_against_measurements": {"summary": "Against measurements on chalcogenide films and glasses, this method's mean error, and its root-mean-square error in a change, were: density 3% low and 4% (32 cases, and 1 with no value); Young's modulus 14% low and 20% (32 cases); index 7% high and 11% (18 cases); dielectric constant κ 4% high and 24% (8 cases, and 2 with no value); Tauc gap 22% low and 29% (27 cases). Over amorphous materials of all sorts, they were 1% high and 2% for 50 bond lengths, and 1% high and 13% for 53 coordination numbers. Between like materials the Tauc gap did no better than predicting no change. There were too few cases to judge dielectric constant κ. No formation energy or thermal conductivity was compared.", "properties": {"density": {"bar": "met", "least_change_taken_as_resolved": "10%"}, "Young's modulus": {"bar": "missed, with an error in a change of 20%, against a bar of 13% and 44% for predicting no change", "least_change_taken_as_resolved": "22%"}, "refractive index": {"bar": "missed, with an error in a change of 11%, against a bar of 3.5% and 22% for predicting no change", "least_change_taken_as_resolved": "13%"}, "mean bond length": {"bar": "missed, with an error in a change of 2.7% among films, against a bar of 2% and 22% for predicting no change", "least_change_taken_as_resolved": "4%"}, "mean coordination number": {"bar": "missed, with an error in a change of 13% (15% among films), against a bar of 10% and 69% for predicting no change", "least_change_taken_as_resolved": "17%"}}, "failed": {"Tauc gap, between like materials": "an error in a change of 29%, against a bar of 9% and 24% for predicting no change"}}, "atoms_in_the_cell": {"Ge": 25, "Sb": 8, "Se": 26, "Te": 40}, "density_g_per_cm3": 5.001, "youngs_modulus_gpa": 16.117, "mean_coordination": 2.606, "mean_bond_length_angstrom": 2.588, "formation_energy_ev_per_atom": -0.05, "static_dielectric_constant": 19.075, "refractive_index": 3.414, "tauc_gap_ev": 1.001, "bulk_modulus_gpa": 14.005, "shear_modulus_gpa": 6.16, "electronic_dielectric_constant": 10.356, "hse06_gap_between_levels_at_gamma_ev": 0.799, "failures": [], "structure_from_the_learned_potential": {"cubic_cell_side_angstrom": 14.684, "positions_angstrom": {"Ge": [[7.679, 1.749, 12.183], [13.176, 0.781, 12.514], [2.573, 3.889, 2.352], [11.328, 7.442, 9.151], [10.487, 0.706, 3.486], [5.527, 8.336, 11.661], [5.977, 0.941, 9.021], [3.339, 5.596, 5.382], [1.173, 2.667, 14.008], [12.728, 0.852, 8.728], [14.131, 5.455, 7.514], [3.492, 2.638, 13.073], [6.8, 4.536, 4.951], [1.503, 9.741, 11.473], [4.895, 12.735, 7.237], [13.128, 8.799, 13.373], [6.898, 10.679, 5.189], [12.812, 9.422, 9.475], [4.991, 3.321, 0.32], [9.599, 0.562, 9.191], [0.333, 12.114, 3.225], [13.235, 5.225, 14.607], [7.376, 9.02, 0.209], [5.101, 14.004, 12.346], [10.744, 7.203, 0.752]], "Sb": [[10.027, 11.783, 5.088], [7.418, 7.588, 8.8], [13.666, 0.624, 2.137], [13.105, 12.144, 11.277], [5.998, 12.136, 0.821], [3.145, 10.185, 5.086], [13.919, 8.26, 2.635], [10.417, 5.228, 6.513]], "Se": [[8.659, 9.969, 3.784], [6.518, 0.48, 13.881], [12.538, 5.349, 9.252], [6.214, 2.696, 10.599], [4.092, 2.05, 2.127], [11.733, 5.507, 2.003], [5.465, 8.855, 5.702], [11.012, 2.453, 9.164], [6.743, 7.313, 13.389], [0.3, 0.432, 14.059], [0.361, 3.436, 1.436], [5.498, 9.676, 1.538], [3.21, 0.621, 11.812], [9.089, 0.023, 11.433], [11.84, 13.579, 13.009], [11.448, 6.612, 13.242], [9.519, 2.224, 5.049], [12.444, 14.662, 4.615], [7.888, 0.923, 7.611], [8.484, 7.262, 1.418], [14.377, 0.535, 10.428], [5.67, 6.342, 10.364], [5.095, 5.685, 3.788], [10.294, 7.777, 7.028], [4.588, 11.88, 13.258], [8.19, 11.523, 7.004]], "Te": [[1.969, 14.123, 3.279], [0.96, 3.404, 8.089], [11.173, 10.143, 11.53], [11.785, 9.573, 1.152], [1.639, 7.572, 5.015], [5.187, 12.502, 4.445], [8.81, 6.012, 4.359], [8.808, 13.478, 3.154], [5.918, 13.25, 9.989], [11.135, 1.682, 1.183], [14.67, 11.537, 5.741], [13.041, 12.596, 1.624], [3.294, 8.565, 12.926], [6.908, 10.003, 10.29], [12.94, 5.418, 5.194], [3.597, 5.543, 0.596], [7.565, 3.298, 0.988], [2.993, 4.528, 11.418], [0.406, 7.244, 0.149], [8.456, 4.022, 13.17], [13.934, 1.706, 6.589], [1.456, 10.04, 2.127], [11.264, 13.381, 8.416], [2.037, 11.58, 9.736], [4.199, 1.611, 7.244], [0.285, 11.18, 13.277], [1.813, 3.588, 4.859], [8.553, 11.128, 14.191], [0.16, 4.101, 12.086], [3.804, 10.225, 7.946], [12.023, 3.031, 12.764], [6.361, 4.406, 7.524], [2.573, 14.055, 7.366], [4.008, 5.938, 7.843], [3.068, 13.115, 0.881], [9.326, 6.605, 10.577], [14.553, 7.786, 10.82], [12.819, 9.554, 5.371], [0.981, 7.592, 7.89], [7.11, 2.05, 4.138]]}}, "structure_relaxed_by_dft": {"cubic_cell_side_angstrom": 14.892, "positions_angstrom": {"Ge": [[7.731, 1.662, 12.503], [13.508, 0.965, 12.798], [2.533, 3.88, 2.287], [11.405, 7.749, 9.234], [10.69, 0.665, 3.492], [5.495, 8.392, 11.852], [6.097, 0.984, 9.22], [3.431, 5.613, 5.391], [1.336, 2.818, 14.139], [12.928, 0.98, 9.073], [14.265, 5.694, 7.597], [3.701, 2.62, 13.259], [6.957, 4.541, 5.107], [1.465, 9.93, 11.483], [4.992, 12.998, 7.294], [13.25, 9.005, 13.522], [7.088, 10.841, 5.284], [12.897, 9.734, 9.579], [5.067, 3.299, 0.381], [9.734, 0.611, 9.551], [0.363, 12.116, 3.163], [13.103, 5.446, 14.739], [7.372, 9.031, 0.219], [5.257, 14.119, 12.549], [10.765, 7.366, 0.754]], "Sb": [[10.218, 11.904, 5.031], [7.47, 7.832, 8.936], [13.943, 0.594, 2.272], [13.263, 12.454, 11.461], [5.947, 12.174, 0.844], [3.333, 10.34, 5.144], [13.999, 8.34, 2.75], [10.521, 5.361, 6.764]], "Se": [[8.781, 10.076, 3.818], [6.592, 0.382, 14.186], [12.607, 5.62, 9.301], [6.337, 2.68, 10.887], [3.918, 1.948, 1.983], [11.749, 5.499, 1.862], [5.612, 9.043, 5.842], [11.209, 2.474, 9.826], [6.653, 7.33, 13.615], [0.409, 0.567, 14.278], [0.333, 3.549, 1.321], [5.5, 9.708, 1.543], [3.319, 0.53, 12.151], [9.068, 14.786, 11.699], [12.078, 14.011, 13.187], [11.442, 6.752, 13.409], [9.74, 2.129, 5.123], [12.643, 14.877, 4.631], [8.095, 1.047, 7.9], [8.529, 7.283, 1.433], [14.645, 0.664, 10.694], [5.728, 6.497, 10.417], [5.243, 5.599, 3.836], [10.346, 7.936, 7.086], [4.737, 11.941, 13.355], [8.453, 11.71, 7.038]], "Te": [[2.145, 13.989, 3.295], [0.902, 3.639, 8.145], [11.287, 10.464, 11.675], [11.923, 9.704, 1.195], [1.826, 7.694, 5.055], [5.392, 12.669, 4.499], [9.019, 5.934, 4.437], [9.089, 13.602, 3.041], [5.97, 13.469, 10.113], [11.481, 1.672, 1.234], [0.004, 11.591, 5.698], [13.421, 12.815, 1.475], [3.191, 8.651, 12.974], [6.854, 10.147, 10.563], [12.976, 5.485, 5.339], [3.689, 5.554, 0.625], [7.593, 3.255, 1.127], [3.295, 4.436, 11.47], [0.192, 7.126, 14.82], [8.507, 3.926, 13.505], [14.081, 1.845, 6.912], [1.347, 9.968, 2.057], [11.435, 13.753, 8.629], [2.057, 11.836, 9.799], [4.288, 1.693, 7.468], [0.24, 11.295, 13.389], [1.794, 3.687, 4.782], [8.626, 11.069, 14.377], [0.521, 4.23, 12.074], [3.858, 10.481, 8.042], [12.45, 3.415, 13.003], [6.426, 4.488, 7.668], [2.672, 14.311, 7.392], [4.074, 6.023, 7.864], [3.11, 13.087, 0.809], [9.413, 6.869, 10.695], [14.67, 8.008, 10.809], [13.056, 9.569, 5.354], [0.978, 7.783, 7.916], [7.276, 1.993, 4.464]]}}, "run_times": ["melt and quench on a learned NEP in LAMMPS, and an anneal on PET-MAD-S 1.6, 6 runs (99 to 101 atoms): 665 to 872 s each on 4 vCPUs (AMD EPYC, Intel Xeon).", "r²SCAN+rVV10 relaxation in VASP, 6 runs (99 to 101 atoms): 792 to 1,441 s each on 16 vCPUs (AMD EPYC).", "r²SCAN response to a field in VASP, 3 runs (99 to 101 atoms): 3,012 to 3,728 s each on 16 vCPUs (AMD EPYC).", "r²SCAN+rVV10 force constants in VASP, 3 runs (99 to 101 atoms): 685 to 842 s each on 16 vCPUs (AMD EPYC).", "r²SCAN+rVV10 elastic constants in VASP, 6 runs (99 to 101 atoms): 794 to 2,070 s each on 16 vCPUs (AMD EPYC, Intel Xeon).", "HSE06 levels in VASP, 4 runs (99 to 101 atoms): 222 to 378 s each on 16 vCPUs (AMD EPYC, Intel Xeon).", "r²SCAN optical spectrum in VASP, 4 runs (99 to 101 atoms): 514 to 952 s each on 16 vCPUs (AMD EPYC).", "r²SCAN response to a field in VASP, with no result: 8,891 s on 16 vCPUs (AMD EPYC)."]}